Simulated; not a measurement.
{"formula": "Rb2NpO2F4", "space_group": "C2/m", "property": "relaxed structure and formation energy", "method": {"name": "r²SCAN+U (U = 1 eV on Np)", "program": "dft", "known_error": "On 18 oxides and halides of Np and Pu in our tests, each left out of the fit of its elements' energies, it missed measured formation enthalpies by 0.04 eV per atom on average, but, partly against estimated enthalpies, it put some halides 0.05 to 0.27 too low."}, "notes": ["A learned potential took the relaxation's first steps, and DFT finished it. No distortion of lower symmetry was looked for, except any that an order of spins or orbitals brings, so the crystal may be unstable against one.", "The values with spin–orbit coupling rest on a further run, with no atom moved and the spins started along c. All the others leave it out.", "The hull is built from a list of measured and predicted phases of these elements, in the same method. Most of those were relaxed by a learned potential and then loosely by DFT, which in a few left the potential's cell as it was.", "The energies of the metals with a U, and of O₂, F₂ and Cl₂, each have a shift that is fitted to measured formation enthalpies.", "In our tests on halides, partly against estimated enthalpies, the method favoured trivalent Np too much, by up to 0.25 eV per atom, which bears on the energy above the hull.", "The formation energy is relative to bcc Rb, Np's fitted energy, O₂'s fitted energy and F₂'s fitted energy.", "Our list of phases has no other structure of this formula, so none was compared.", "The moments on neptunium are the spins alone, without the orbital moment, which opposes the spin and is usually as large or larger. The real moments on neptunium, and their order, may be quite different, or they may vanish.", "Neptunium has no stable isotope, so this crystal is radioactive.", "The formation energy isn't corrected for spin–orbit coupling.", "In our tests on NpO₂ and PuO₂, the gap in r²SCAN+U was 0.9 to 1.4 eV too narrow (against the measured gaps in McCleskey et al., J. Appl. Phys. 113, 013515, 2013).", "With spin–orbit coupling a gap in r²SCAN+U is usually too narrow, so it needn't be nearer the real one than the gap without.", "r²SCAN+U can choose the wrong magnetic order, or give one to a crystal that really has none."], "caution": "Some of these results are doubtful; see the notes after them.", "structure": {"cell": {"a": 10.519, "b": 6.411, "c": 4.773, "beta": 91.93}, "sites": [["Rb", "4i", 0.3384, 0, 0.6976], ["Np", "2a", 0, 0, 0], ["O", "4i", 0.134, 0, 0.2399], ["F", "8j", 0.0924, 0.2529, 0.7764]], "relaxed_in": "r²SCAN+U (U = 1 eV on Np)", "before_relaxation": {"source": "a calculated one, made by putting other elements into a structure from the Materials Project or the Crystallography Open Database and relaxing it with the learned potential PET-OMat", "space_group": "C2/m", "cell": {"a": 10.796, "b": 6.466, "c": 4.987, "beta": 92.36}, "sites": [["Rb", "4i", 0.3365, 0, 0.6862], ["Np", "2a", 0, 0, 0], ["O", "4i", 0.1345, 0, 0.2333], ["F", "8j", 0.089, 0.2486, 0.7795]]}}, "values": {"formation_energy_eV_per_atom": -3.18, "energy_above_hull_meV_per_atom": 0, "band_gap_eV": 2.52, "gap_is_direct": true, "least_direct_gap_eV": 2.52, "density_g_per_cm3": 5.33, "volume_Å3_per_atom": 17.87, "magnetic_order": "ferromagnetic", "kind_of_order_is_decided_in_this_method": false, "net_moment_μB_per_formula_unit": 1.0, "band_gap_with_spin_orbit_eV": 2.12, "dimensions_of_bonding": 3, "is_polar": false, "nearest_neighbours_Å": {"Np–O": 1.79, "Np–F": 2.19, "Rb–F": 2.88}, "neighbours": {"Rb": "8 F at 2.88 to 3.12 Å and 4 O (1 at 3.01, 2 at 3.23 and 1 at 3.42 Å) [RbF₈O₄ anticuboctahedron]", "Np": "2 O at 1.79 Å (180° apart) and 4 F at 2.19 Å [NpO₂F₄ octahedron, uneven bonds, angles 84 to 96°]", "O": "1 Np at 1.79 Å and 4 Rb (1 at 3.01, 2 at 3.23 and 1 at 3.42 Å)", "F": "1 Np at 2.19 Å and 4 Rb at 2.88 to 3.12 Å"}, "shortest_distances_of_other_pairs_Å": {"Rb–Np": 3.88, "Rb–Rb": 3.94}, "lowest_mixture_of_other_formulas": [{"formula": "Rb3NpO2F5", "space_group": "I4_1/a", "share_of_atoms": 0.815, "formation_energy_eV_per_atom": -3.151, "structure_is_by_analogy": true}, {"formula": "NpO2F2", "space_group": "R-3m", "share_of_atoms": 0.185, "formation_energy_eV_per_atom": -3.166, "structure_is_from": "the Materials Project"}], "energy_above_that_mixture_meV_per_atom": -26}, "notes_on_the_results": {"notes": ["The lowest orders that were compared lie within 1 meV per magnetic atom of each other, so in this method the crystal would order only below about 10 K, if at all, unless other pairs of spins couple more strongly.", "The relaxed crystal is itself among the listed phases, one from Alexandria.", "The magnetic order is undecided, since the lowest states are too close to rank with confidence.", "Occupations of the f shells' natural orbitals, out of 1 for each spin, with U = 1 eV on Np: Np, majority 1.00, 0.62, 0.27, 0.26, 0.12, 0.11, 0.05 and minority 0.58, 0.24 × 2, 0.10, 0.09, 0.05, 0.00. These 5f orbitals are found without spin–orbit coupling, which would mix them, so the real states are combinations of them.", "The electrons with a U may settle in several states, and this is the lowest that a search found in this cell.", "The band gap is direct, at the zone-boundary point k = (0.5, 0.5, 0). Both edges of the gap belong to the majority spin. Here k is in the reciprocal axes of the conventional cell."]}, "run_times": {"relaxation_and_ground_state": ["The learned potential PET-OMat, first guess at the structure, which DFT may not use (9 atoms): 8 s on 4 vCPUs (Intel Xeon).", "r²SCAN+U single point, 12 runs: from 12 s (9 atoms, 50 k-points, light settings) to 45 s (18 atoms, 30 k-points, spin-polarised, light settings) on 4 vCPUs (Intel Xeon), summing to 5.8 min.", "r²SCAN+U single point, 5 runs (spin-polarised): from 11 s (18 atoms, 30 k-points, light settings) to 39 s (18 atoms, 120 k-points) on 16 vCPUs, summing to 89 s.", "r²SCAN+U search for the lowest filling of the orbitals, 2 runs (9 atoms, 18 k-points, spin-polarised, light settings): 14 to 15 s each on 4 vCPUs (Intel Xeon).", "r²SCAN+U relaxation (9 atoms, 50 k-points, spin-polarised, 8 steps): 34 s on 16 vCPUs (Intel Xeon).", "r²SCAN+U single point with band energies, 2 runs (9 atoms, 240 k-points, spin-polarised): 20 s (bands at 118 k-points) and 29 s (bands at 19 k-points) on 16 vCPUs.", "r²SCAN+U single point with band energies (9 atoms, 36 k-points, bands at 15 k-points, spin-polarised): 36 s on 4 vCPUs (Intel Xeon).", "r²SCAN+U+SOC single point with band energies, 2 runs (9 atoms, 36 k-points): 38 s (bands at 15 k-points) and 2.5 min (with a search for the band edges over many further k-points) on 16 vCPUs (Intel Xeon).", "Together these used 2.1 vCPU-hours."]}}